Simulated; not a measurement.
{"formula": "In6SnBi4", "space_group": "P-6m2", "property": "Bader charges", "method": {"name": "r²SCAN+rVV10, with Bader's analysis of the density", "program": "our DFT code", "known_error": "In our tests on over 100 crystals, our DFT code's and VASP's mean charges of an element differed by 0.01 e in the median, and by about 0.3 e at most, in perchlorates, where our DFT code's match a calculation with all the electrons."}, "notes": ["Sites are numbered by element in the order of the structure's list, and are given only where an element's atoms differ by 0.05 e or more.", "A Bader charge is not an oxidation state: in a salt it's usually smaller, and in an alloy it also counts how the atoms share the space.", "Our own script averages the atoms' charges, and gives any maximum of the density on a bond between two like atoms of a non-metal or metalloid to those atoms.", "Electrons between the atoms, as in an electride, count as an atom's unless the density has a maximum there.", "The values leave out spin–orbit coupling."], "caution": "The crystal's structure or ground state is in some doubt; see the notes after the results.", "structure": {"cell": {"a": 10.586, "c": 3.324}, "sites": [["In", "3j", 0.5033, 0.4967, 0], ["In", "3k", 0.1505, 0.8495, 0.5], ["Sn", "1a", 0, 0, 0], ["Bi", "1c", "1/3", "2/3", 0], ["Bi", "3k", 0.8054, 0.1946, 0.5]], "relaxed_in": "r²SCAN+rVV10", "starting_structure": "a calculated one from the Alexandria database"}, "values": {"mean_charges_e": {"In": 0.14, "Sn": -0.05, "Bi": -0.19}, "charges_of_unlike_sites_e": {"In1": 0.17, "In2": 0.1, "Bi1": -0.14, "Bi2": -0.21}, "mean_basin_volumes_Å3": {"In": 26.5, "Sn": 28.6, "Bi": 33.7}}, "ground_state": {"method": "r²SCAN+rVV10", "program": "our DFT code", "energy_above_hull_meV_per_atom": 139, "magnetic_order": "none"}, "notes_on_the_results": {"notes": ["The remaining notes are on the crystal's structure and ground state.", "The crystal's relaxation moved far from the starting structure."]}, "run_times": {"this_property": ["Our DFT code, r²SCAN+rVV10 single point with Bader charges (11 atoms, 375 k-points): 41 s on 4 vCPUs (AMD EPYC)."]}}